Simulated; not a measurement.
{"formula": "WO(P2O7)", "space_group": "C2/m", "property": "point defect", "of": {"defect": "F on O's site", "site": ["O", "4i", 0.0126, 0, 0.7554]}, "method": {"name": "HSE06 supercell at one k-point, with the atoms held where r²SCAN+rVV10 left them after a search in PBEsol, and corrected for its size", "program": "VASP 6.6.1, with our DFT code for the band gap and the permittivities, and pydefect 0.10.1 for the correction"}, "notes": ["VASP then ran HSE06 on three of the defect's structures and on the perfect cell, with the atoms held. Those are the states that were stable in r²SCAN or might become so, and the hybrid hasn't tested any other charge. The valence-band top is the perfect cell's highest level, moved by r²SCAN's step from its k-point to the true top, and the gap of 3.6 eV is HSE06's by our DFT code. These values leave out spin–orbit coupling, which hardly changes the ground state's gap.", "Only the nearest neighbours are listed, so longer bonds may be left out.", "In such a compound of W, HSE06's gap may be too wide as well as too narrow, and the levels' depths err with it.", "The remaining notes are on the crystal's structure and ground state.", "The gap in r²SCAN+rVV10 is typically 20 to 30% too narrow, by our tests."], "caution": "Some of these results are doubtful; see the notes after them.", "values": {"host_band_gap_eV": 3.59, "stable_charges": [1, 0], "further_charges_may_be_stable": true, "transition_levels": [{"charges": "+1/0", "above_valence_band_eV": 2.68, "below_conduction_band_eV": 0.91}]}, "structure": {"cell": {"a": 15.392, "b": 5.148, "c": 6.901, "beta": 102.55}, "sites": [["W", "4i", 0.0996, 0, 0.2943], ["P", "4i", 0.3365, 0, 0.9531], ["P", "4i", 0.3406, 0, 0.3866], ["O", "4i", 0.0126, 0, 0.7554], ["O", "4i", 0.2424, 0, 0.3611], ["O", "4i", 0.24, 0, 0.8814], ["O", "4i", 0.3733, 0, 0.1872], ["O", "8j", 0.112, 0.2648, 0.1089], ["O", "8j", 0.1142, 0.2621, 0.5012]], "relaxed_in": "r²SCAN+rVV10", "starting_structure": "a calculated one from the Materials Project"}, "ground_state": {"method": "r²SCAN+rVV10", "program": "our DFT code", "energy_above_hull_meV_per_atom": 0, "magnetic_order": "none"}, "notes_on_the_results": {"notes": ["Charges from +1 to −1 were calculated, in a supercell of 88 atoms whose images lie 9.5 Å apart. There, at one mean-value k-point, away from Γ, VASP relaxed eleven defect structures with PBEsol, and then, with r²SCAN+rVV10, the best at each charge that the defect held. A relaxation stops, often at its first step in the second functional, once it is predicted to gain under 4 meV more in the first or 8 meV in the second, and that gain is counted. One that runs out of steps may have up to 50 meV left. The size correction (after Kumagai and Oba) uses a static permittivity of 4.6 to 14.0 by axis. Of three sites it is on the one that is lowest at a charge of +1, by 0.97 and 1.94 eV in PBEsol. Its other charges were started only there, and on another site its levels may differ. Of the six sites that O has, only three were calculated.", "As the Fermi level rises through the gap, the defect's charge goes from +1 to 0. (+1/0) lies 2.68 eV above the valence-band top and 0.91 eV below the conduction-band bottom. No negative state was found to be stable in the gap (but no starting structure put a second electron into the first one's distortion).", "Counting from the valence-band top, the study from r²SCAN+rVV10's energies, in the same gap, has (+1/0) at 2.51 eV. That study's energy at a charge of 0 isn't plain r²SCAN's, whose self-interaction tends to spread a carrier. The trapped electron's energy is taken from its orbital, as calculated in the same structure without that carrier.", "At a charge of +1, it has 1 W at 1.83 Å, where O had 1 W at 1.69 Å. At a charge of 0, with one unpaired electron and 81% of the atoms' spin on one W, it has 1 W at 1.83 Å, where O had 1 W at 1.69 Å.", "At a charge of +1, HSE06 leaves a force of 0.9 eV/Å, net of any in the perfect cell, on an atom, so that state might gain up to some tenths of an eV by relaxing. With self-interaction taken out, the study in r²SCAN traps an electron 1.08 eV from the conduction-band bottom, at a charge of 0. Methods can differ by half an eV or more on such a carrier, even on one structure.", "At a charge of −1 the extra electrons spread widely from each of the search's usual starting structures that settled in PBEsol, whose conduction band lies too low. So three distorted starting structures were relaxed again at a k-point where that band lies 0.05 eV higher. None gave a settled structure with those electrons localised in the gap. A DX centre isn't ruled out."], "on_the_method": {"known_error": "Twenty donors' levels were 0.13 eV from measured ones on average, but the eight deeper than 0.1 eV were 0.3 off and the worst 1.2."}}, "run_times": {"this_property": ["Our DFT code, r²SCAN single point (22 atoms, 48 k-points): 15 s on 4 vCPUs (AMD EPYC).", "Our DFT code, r²SCAN single point (22 atoms, 144 k-points): 9 s on 16 vCPUs (AMD EPYC).", "Our DFT code, r²SCAN single point with band energies, 2 runs (22 atoms, 48 k-points): 7 s (bands at 38 k-points) and 10 s (bands at 78 k-points) on 16 vCPUs (AMD EPYC).", "Our DFT code, HSE06 single point with band energies (22 atoms, 48 k-points, bands at 2 k-points): 2.2 min on 16 vCPUs (AMD EPYC).", "Our DFT code, r²SCAN single point with band energies (22 atoms, 100 k-points, bands at 4 k-points): 8 s on 16 vCPUs (AMD EPYC).", "Our DFT code, r²SCAN DFPT Γ-point phonons, permittivity and Born charges with their ground state (22 atoms, 72 k-points, further k-points of its own for the field's response): 71 s on 16 vCPUs (AMD EPYC).", "pydefect, finite-size charge corrections, 14 runs: 2 to 6 s each on 4 vCPUs (AMD EPYC), summing to 45 s.", "Its runs, timed or not, include those on the perfect crystal, and the semilocal search for the defect's structures."]}}